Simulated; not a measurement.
{"formula": "CaBi2ScO6", "space_group": "R3", "property": "band gap and magnetic moments under pressure", "method": {"name": "r²SCAN, from cells of slightly less and more volume with the shape and atoms relaxed, at 0 K", "program": "dft", "known_error": "In our tests of r²SCAN on nine mostly stiff crystals without moments, the gap's dE/d ln V was on average 1.0 eV from the measured one and its dE/dP 7 meV per GPa, though a soft crystal's error per GPa can be many times that, and those tests say nothing of a magnet's slopes."}, "notes": ["The slopes leave out spin–orbit coupling, which can change them.", "The remaining notes are on the crystal's structure and ground state.", "r²SCAN can choose the wrong magnetic order, or give one to a crystal that really has none."], "caution": "Some of these results are doubtful; see the notes after them.", "values": {"gap_slope_with_pressure_meV_per_GPa": 16.5, "gap_slope_with_log_volume_eV": -1.8, "least_direct_gap_slope_with_log_volume_eV": -0.26, "log_moment_slope_with_log_volume": 0.15, "hydrostatic_bulk_modulus_GPa": 109}, "structure": {"cell": {"a": 5.776, "c": 15.01}, "sites": [["Ca", "3a", 0, 0, 0], ["Bi", "3a", 0, 0, 0.2144], ["Bi", "3a", 0, 0, 0.7213], ["Sc", "3a", 0, 0, 0.5074], ["O", "9b", 0.0183, 0.3995, 0.7809], ["O", "9b", 0.0582, 0.6715, 0.2748]], "relaxed_in": "r²SCAN", "starting_structure": "a calculated one from the Alexandria database"}, "ground_state": {"method": "r²SCAN", "program": "dft", "energy_above_hull_meV_per_atom": 92, "band_gap_eV": 0.18, "band_gap_with_spin_orbit_eV": 0.18, "magnetic_order": "ferromagnetic", "kind_of_order_is_decided_in_this_method": false}, "notes_on_the_results": {"notes": ["With 1% less and more volume (steps of 0.01 in ln V), and the shape and atoms relaxed, in the same magnetic order, the pressure changes by +1.11 and −1.07 GPa, which is a bulk modulus of 109 GPa. Each 1% of volume changes a by 0.21% and c by 0.58%.", "The r²SCAN gap changes by +19 meV when squeezed and by −17 meV when stretched, so dE/d ln V is −1.80 eV and dE/dP is 16.5 meV per GPa.", "The least direct gap changes by +3 meV when squeezed and by −2 meV when stretched, so its dE/d ln V is −0.26 eV and its dE/dP is 2.4 meV per GPa.", "The integral of the spin density's size, which is 0.11 μB per atom, changes by −0.14% when squeezed and by +0.15% when stretched, so d ln m/d ln V is 0.15. The net moment doesn't change.", "A slope of under 1 eV in the volume is within the method's error, so even its sign is unsure.", "The remaining notes are on the crystal's structure and ground state.", "The magnetic order is undecided, since the lowest states are too close to rank with confidence.", "The gap depends on the order: in r²SCAN and on the same k-points, another state, with opposed spins and no net moment, has a gap that is 0.26 eV wider.", "In r²SCAN, a gap as narrow as this crystal's is often half the real one, or less.", "By the formula's charges, its Bi has a partly filled s shell, so in the real crystal those ions may split into two valences, and have no moments. In our tests the lowest forms of BaBiO₃, SrBiO₃ and BiO₂ had two Bi sites and no moments."]}, "run_times": {"this_property": ["r²SCAN relaxation in a fixed cell, 7 runs (10 atoms, 320 k-points, spin-polarised): from 10 s to 36 s (both of those: 1 step) on 16 vCPUs, summing to 2.4 min.", "r²SCAN single point with band energies, 3 runs (10 atoms, 320 k-points, spin-polarised): from 16 s (bands at 141 k-points) to 17 s (bands at 174 k-points) on 16 vCPUs (AMD EPYC), summing to 49 s.", "Together these used 51 vCPU-minutes."]}}